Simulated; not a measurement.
{"formula": "HfPdGa", "space_group": "P-62c", "property": "surface energy and work function", "of": {"face": "(1 1 -2 2)", "terminations": ["Pd, with Ga at 0.09 Å beneath it as cut", "Pd, with HfPd at 0.32 Å beneath it as cut"]}, "method": {"name": "r²SCAN on a slab", "program": "dft", "known_error": "In our r²SCAN tests, work functions were 0.2 eV too low on average and up to 0.7 (37 faces of 16 crystals), and five elements' mean surface energies within 21% of measurement; compounds' are untested."}, "notes": ["The surface stress is rough: in our test on one face of a metal, it went from 0.8 to 1.9 N/m with the mesh and the thickness.", "The slab's two sides differ, so its energy and stress are their means, and any pair of numbers is in the order of the terminations.", "The slab is bare and stoichiometric. A learned potential (PET-OMat) chose its cut and starting positions, from which r²SCAN relaxed it, with its middle held. A reconstruction may have been missed, and no other thickness was tried.", "The values leave out spin–orbit coupling."], "values": {"mean_surface_energy_J_per_m2": 1.71, "work_function_eV": [4.42, 4.15], "mean_tensile_surface_stress_averaged_over_directions_N_per_m": 1.8, "outer_atoms_move_out_from_slab_middle_A": [{"Pd": -0.29}, {"Pd": -0.17}]}, "structure": {"cell": {"a": 7.152, "c": 6.922}, "sites": [["Hf", "6h", 0.0216, 0.409, 0.25], ["Pd", "2b", 0, 0, 0.25], ["Pd", "4f", "1/3", "2/3", 0.5318], ["Ga", "6g", 0.7314, 0, 0]], "relaxed_in": "r²SCAN", "starting_structure": "a measured one from the Crystallography Open Database", "slab": {"atoms": 90, "thickness_A": 12.4, "surface_cell": {"a": 9.95, "b": 12.39, "gamma": 90.0}}}, "ground_state": {"method": "r²SCAN", "program": "dft", "energy_above_hull_meV_per_atom": 5, "magnetic_order": "none"}, "notes_on_the_results": {"notes": ["The cut breaks 14.6 Hf–Ga (2.95 to 3.13 Å), 11.4 Hf–Pd (2.77 to 2.85 Å), 8.1 Hf–Hf (3.47 to 3.57 Å), 8.1 Pd–Ga (2.59 to 2.66 Å) and 1.6 Pd–Pd (3.02 Å) bonds per nm², for the two new faces together.", "Another cut of this face gives 1.78 J/m², as the mean of its two sides.", "The remaining notes are on the crystal's structure and ground state.", "The crystal lies 5 meV per atom above another structure of this formula, one built by analogy with a form of HfPdGe, in space group P2_1/m."]}, "run_times": {"this_property": ["The learned potential PET-OMat, first guess at the structure, which DFT may not use (18 atoms): 11 s on 4 vCPUs (AMD EPYC).", "The learned potential PET-OMat, screening and relaxations of candidate slabs, 3 runs (at most 112 atoms): from 78 s (1 face) to 3.5 min (12 faces) on 16 vCPUs (AMD EPYC), summing to 7.3 min.", "r²SCAN relaxation in a fixed cell, 6 runs (cell with vacuum): from 1.9 min (36 atoms, 36 k-points, 6 steps) to 7.1 min (72 atoms, 18 k-points, 6 steps) on 16 vCPUs (AMD EPYC), summing to 29 min.", "r²SCAN single point, 11 runs: from 30 s (18 atoms, 640 k-points) to 8.1 min (90 atoms, 30 k-points, cell with vacuum) on 16 vCPUs (AMD EPYC), summing to 38 min.", "Together these used 20 vCPU-hours.", "These runs were for 6 cuts of its faces together."]}}